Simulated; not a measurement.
{"formula": "NaI3O8", "space_group": "P-4", "property": "second-order optical susceptibility", "method": {"name": "r²SCAN perturbation theory to third order, for the electrons at low frequency with the ions held", "program": "The DFT code, with our own scripts for the figures over directions", "known_error": "In our tests on 17 crystals with gaps over 1.5 eV in r²SCAN, a main entry was typically 15% from the one measured with infrared light and at worst 3 times it, in NaNO₂, and small entries were far rougher."}, "notes": ["The response has local fields but no excitons, and keeps r²SCAN's own gap, which is about 3.8 eV on its k-mesh, though a mesh can miss the band edges.", "d is half of χ⁽²⁾, in Voigt's notation with x, y and z along a, b and c. Symmetry, and Kleinman's at low frequency, gives the entries that aren't listed, and all change sign in the inverted crystal.", "A powder's d is Kurtz and Perry's root mean square over orientations, which ignores phase matching. The largest d is a size, without its sign.", "Miller's ratio is the powder's d over the cube of the mean linear susceptibility.", "The values leave out spin–orbit coupling.", "The remaining notes are on the crystal's structure and ground state.", "The gap in r²SCAN is typically 20 to 30% too narrow, by our tests."], "values": {"powder_d_pm_per_V": 5.72, "largest_d_with_pump_and_harmonic_polarised_alike_pm_per_V": 7.81, "light_polarised_for_that_d": "at θ = 55° from z and φ = 29° from x", "d_pm_per_V": {"d14": 5.74, "d31": 3.59}, "refractive_indices_for_light_polarised": {"across c": 1.992, "along c": 1.82}, "miller_ratio_pm_per_V": 0.275}, "structure": {"cell": {"a": 8.15, "c": 5.766}, "sites": [["Na", "1a", 0, 0, 0], ["Na", "1c", 0.5, 0.5, 0], ["I", "2g", 0, 0.5, 0.1059], ["I", "4h", 0.23, 0.2482, 0.613], ["O", "4h", 0.0133, 0.2257, 0.6583], ["O", "4h", 0.0891, 0.7343, 0.1412], ["O", "4h", 0.1675, 0.4472, 0.3017], ["O", "4h", 0.2682, 0.4272, 0.7873]], "relaxed_in": "r²SCAN", "starting_structure": "a calculated one from the Materials Project"}, "ground_state": {"method": "r²SCAN", "program": "dft", "energy_above_hull_meV_per_atom": 0, "magnetic_order": "none"}, "run_times": {"this_property": ["r²SCAN DFPT Raman tensors and χ⁽²⁾ with their ground state (24 atoms, 12 k-points, 36-point k-mesh for the density and further k-points of its own for the field's response): 2.0 min on 16 vCPUs (Intel Xeon)."]}}